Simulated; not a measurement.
{"formula": "Cs2Li3I5", "space_group": "C2/m", "property": "large polarons", "method": {"name": "r²SCAN+rVV10, by Fröhlich's model and Feynman's solution of it, from the band masses, the Born charges and the vibrations at Γ, with the response to a field in r²SCAN", "program": "dft", "known_error": "In our tests on six simple semiconductors and halides, the electrons' coupling lay within 20% of the value that follows from measurements in five (listed by Devreese, arXiv:cond-mat/0004497) and was half of it in CuCl (whose measured phonon we took from memory), and holes, edges of d or f bands and compounds of Pb, Bi or Po weren't tested."}, "notes": ["Spin–orbit coupling is left out. Where an edge is made of the levels of I, other than s levels, it can change that carrier's mass severalfold, and the other values change with the mass.", "Masses are in electron masses, at the polar phonons' energy from each band edge, and α is the Fröhlich coupling. The model leaves out short-range forces, which can trap a carrier whatever its α.", "Here k is in the reciprocal vectors of the cell that is given.", "The remaining notes are on the crystal's structure and ground state.", "The gap of a halide in r²SCAN+rVV10 is typically 25 to 35% too narrow, by our tests.", "With spin–orbit coupling a gap in r²SCAN+rVV10 is usually too narrow, so it needn't be nearer the real one than the gap without."], "caution": "Some of these results are doubtful; see the notes after them.", "structure": {"cell": {"a": 16.652, "b": 4.653, "c": 10.834, "beta": 115.58}, "sites": [["Cs", "4i", 0.1841, 0, 0.7256], ["Li", "2a", 0, 0, 0], ["Li", "4i", 0.4489, 0, 0.7071], ["I", "2d", 0, 0.5, 0.5], ["I", "4i", 0.1418, 0, 0.3079], ["I", "4i", 0.3972, 0, 0.0588]], "relaxed_in": "r²SCAN+rVV10", "starting_structure": "a calculated one from the Materials Project"}, "values": {"electron_frohlich_coupling": null, "electron_polaron_binding_meV": null, "electron_polaron_mass_m_e": null, "hole_frohlich_coupling": 6.41, "hole_polaron_binding_meV": null, "hole_polaron_mass_m_e": null, "mean_longitudinal_polar_phonon_meV": 18}, "ground_state": {"method": "r²SCAN+rVV10", "program": "dft", "energy_above_hull_meV_per_atom": 0, "magnetic_order": "none"}, "notes_on_the_results": {"notes": ["ε∞ is 3.16 and ε₀ is 8.66, and 1/ε∞ − 1/ε₀, as a mean over directions, is 0.199. The longitudinal polar modes that screen most lie between 7 and 40 meV. One mean stands for them only roughly.", "Electrons, at Γ: the conductivity mass is 0.34, and α uses ⟨√m⟩² = 0.34. Summed over the polar modes, α is 3.37, and with a mean phonon of 18 meV the length √(ħ/2mω) is 25.1 Å. The polaron is bound by 63.3 meV, and its mass is 0.70. None of these numbers for the electrons counts as a value, since in r²SCAN+rVV10 another valley at the zone-boundary point k = (1, 0, 0), or a flat stretch of the band, lies within 0.05 eV of their edge, and the model leaves that out.", "Holes, at Γ: the conductivity mass is 0.96, and α uses ⟨√m⟩² = 1.2. Summed over the polar modes, α is 6.41, and with a mean phonon of 18 meV the length √(ħ/2mω) is 13.0 Å. The polaron is bound by 131 meV, and its mass is 52. With the band's anisotropy, the coupling is taken to add to the polaron's mass as α = 8.77 would in a round band. By direction and band, the masses run from about 0.40 to 2.7 or more, so one mass stands for them only roughly. The polaron's binding and mass count as no value, since so strongly coupled a carrier may well trap itself and hop, which a large polaron's model doesn't describe."]}, "run_times": {"this_property": ["r²SCAN+rVV10 finite-difference Γ-point phonons with their ground state (10 atoms, 30 k-points): 76 s on 16 vCPUs (AMD EPYC).", "r²SCAN DFPT permittivity and Born charges with their ground state (10 atoms, 30 k-points, further k-points of its own for the field's response): 32 s on 16 vCPUs (AMD EPYC).", "r²SCAN+rVV10 single point with band energies (10 atoms, 30 k-points, bands at 105 k-points): 18 s on 16 vCPUs (AMD EPYC).", "r²SCAN+rVV10 single point with band energies, 2 runs (10 atoms, 30 k-points, bands at 5 k-points): 10 to 11 s each on 4 vCPUs (AMD EPYC).", "Together these used 35 vCPU-minutes."]}}